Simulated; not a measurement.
{"formula": "Pd2Si", "space_group": "P-62m", "property": "dilute substitutional solute", "of": {"solute": "Ca"}, "method": {"name": "r²SCAN supercell, relaxed in a fixed cell and corrected for its strain", "program": "dft", "known_error": "In pure non-magnetic metals, plain r²SCAN missed 22 measured heats of solution by 0.13 eV on average and up to 0.5, 32 changes of volume by 0.6 Å³ and up to 3.8, with transition metals' the worst, and 18 bindings with a vacancy by 0.07 eV and up to 0.2, and all three heats at saturation were 0.3 to 0.7 eV too high; no compound was checked."}, "notes": ["One atom of Ca took the place of one of Pd or Si in a supercell of 54 atoms that repeats every 9.5 Å, and the atoms were relaxed in the fixed cell. Each of four unlike sites was calculated.", "An element's sites are numbered in the order in which the structure lists them."], "values": {"heat_of_solution_from_its_element_eV": null, "heat_of_solution_at_saturation_eV": null, "change_of_volume_Å3_per_solute_atom": null}, "structure": {"cell": {"a": 6.463, "c": 3.51}, "sites": [["Pd", "3f", 0.3937, 0, 0], ["Pd", "3g", 0.7355, 0, 0.5], ["Si", "1a", 0, 0, 0], ["Si", "2d", "1/3", "2/3", 0.5]], "relaxed_in": "r²SCAN", "starting_structure": "a measured one from the Crystallography Open Database"}, "ground_state": {"method": "r²SCAN", "program": "dft", "energy_above_hull_meV_per_atom": 0, "magnetic_order": "none"}, "notes_on_the_results": {"notes": ["With the Ca on Pd2, a check fails. Of the 19 atoms over 5.1 Å away, it moves 2 by more than the 0.5 Å that is allowed. The largest such move is Si's 1.69 Å, so the supercell may be too small for it, or the crystal unstable. So the numbers below are only as calculated, and none counts as a value.", "Its heat of solution on Pd1 is −0.94 eV, counted from fcc Ca (space group Fm-3m), so dissolving it gives off heat. That is for the growth of the host that favours the solute most, with a chemical potential, counted from the element at 0 K, of −1.02 eV for Pd, in equilibrium with elemental Si. The heat would be −0.92 eV on Pd2, −0.62 eV on Si2 and 1.53 eV on Si1, in the growth that favours each. So those differences needn't be site preferences. The Ca prefers the site of Pd1 to that of Si2 by 1.60 eV where the host is grown poorest in Pd, and the site of Si2 to that of Pd1 by 0.32 eV where it is poorest in Si. At saturation the heat on Pd1 is 0.94 eV, with chemical potentials, counted from the elements at 0 K, of −1.47 eV for Ca and −0.62 eV for Pd, in equilibrium with solid Ca₂Pd₁₂Si₇ from Alexandria. That heat depends on how stable solid Ca₂Pd₁₂Si₇ really is, for which only a predicted structure was used. The higher the heat at saturation, the less dissolves.", "With the Ca on Pd1, relaxing moves the nearest atoms: 5 Si by 0.25 Å outwards on average; 6 Pd by between 0.06 Å inwards and 0.17 Å outwards. The Ca ends 0.18 Å off the site, and as nearest neighbours has 11 Pd at 2.79 to 3.35 Å and 5 Si at 2.87 to 2.91 Å. By the cell's stress and the host's bulk modulus, each atom of Ca would swell the crystal by 10.8 Å³, or 76% of a mean atom's volume. For the fixed cell's strain, 0.06 eV has been taken off its energy there. For a large misfit, larger cells changed the heats by up to 0.2 eV in our three tests, and may change them by more. One Pd lies 7.4 Å away, about as far as the supercell reaches, yet its bond to one Si, which is 5.7 Å from the defect, goes from 2.65 to 2.76 Å. So the distortion may be that of the defect and its copies together, and a lone one's may differ. This state has no moments, and no run started with one on the solute.", "On Si2 the Ca would change the volume by +14.9 Å³, and has 9 Pd at 2.66 to 2.92 Å. On Si1 it would change the volume by +15.5 Å³, and has 9 Pd at 2.64 to 2.69 Å.", "No site between the atoms was calculated. Each cell was relaxed again after the Ca had been pushed 0.3 Å off its place, so that no symmetry could hold it. That lowered the cell's energy by 1.92 eV for the lone Ca on Pd2, and the results above are for that form. A lower form may still have been missed. Zero-point motion and the entropy of vibrations are left out."]}, "run_times": {"this_property": ["Choice of a supercell: 2 s on 16 vCPUs (AMD EPYC).", "r²SCAN single point, 3 runs (9 atoms, 1,458 k-points): 24 to 33 s each on 4 vCPUs, summing to 87 s.", "r²SCAN single point, 11 runs (54 atoms): from 50 s (3×3×3 k-mesh, spin-polarised) to 5.2 min (243 k-points) on 16 vCPUs (AMD EPYC), summing to 32 min.", "r²SCAN relaxation in a fixed cell, 13 runs (54 atoms, 3×3×3 k-mesh): from 36 s (5 steps) to 5.8 min (18 steps) on 16 vCPUs (AMD EPYC), summing to 24 min.", "Together these used 15 vCPU-hours.", "Its runs, timed or not, include those on the perfect crystal, but not any shared ones behind its elements' energies and its competing phases."]}}